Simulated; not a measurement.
{"formula": "URhSb", "space_group": "F-43m", "property": "orbital make-up of the electronic states", "method": {"name": "r²SCAN, with Löwdin's projections of the states", "program": "our DFT code", "known_error": "In our tests on 61 crystals, our DFT code and VASP agreed within 0.05 eV on a centre and 1 point on a share nine times in ten, but another choice of orbitals often changes a share by 10 to 60% of itself, and typically moves a centre by 0.1 eV, or by 0.3 for an early metal's d and 0.7 for a metal's p."}, "notes": ["Our DFT code projects the states on free atoms' orbitals, made orthogonal by Löwdin's method, and our own script averages over energy, so counts and shares are approximate.", "A shell's centre is the mean energy of the middle 80% of its filled states, over all its element's atoms, and its marks are the means around their 10% and 90% points. Its count includes its share of the bonds, so a formally empty shell has one too.", "Energies are from the Fermi level, and states are counted down to −12 eV, or −17 for U 6d, Sb 5s and Sb 5p. A shell may have gaps between its marks, so its centre is a mean and needn't be a level. Weight in a distant band can pull a mark far out, and the centre too.", "In reality the 5f states of U are much changed by spin–orbit coupling and by correlation, which are left out, so their figures are only a rough guide.", "Densities of states are of both spins, and are converged to about 5%, except beside narrow peaks and in dips. Those at the Fermi level are averaged over about 0.1 eV, so beside a steep edge they take in its tail.", "The rest of the states lies in shells that aren't named, such as most elements' outer s, or in no orbital, as between the atoms. Most metals' empty p shells aren't projected on, so their neighbours' counts and shares take in part of that weight.", "The d shell of U is wide enough to take in part of the neighbours' states, so its weight in the filled states and at the Fermi level can be too high.", "These states are calculated without spin–orbit coupling, which would split Sb 5p.", "The remaining notes are on the crystal's structure and ground state.", "A partly filled 5f shell has several states in r²SCAN, and a calculation can end in one that is up to 0.1 eV per atom above the lowest, with another gap and another ranking of the magnetic orders. In our tests, r²SCAN's volumes for metals with moments on uranium ran from 4% too small to 7% too large.", "DFT can miss strong correlation in the 5f bands of uranium, so the real states at the Fermi level may be quite different.", "r²SCAN can give a metal moments that are too large, or that the real one lacks, and can choose the wrong order."], "caution": "Some of these results are doubtful; see the notes after them.", "values": {"filled_shells": {"U 6d": {"electrons_per_atom": 2.8, "centre_eV": -2.7, "lower_mark_eV": null, "upper_mark_eV": -0.7}, "U 5f": {"electrons_per_atom": 2.8, "centre_eV": -1.08, "lower_mark_eV": -3.0, "upper_mark_eV": -0.5}, "Rh 4d": {"electrons_per_atom": 8.3, "centre_eV": -2.78, "lower_mark_eV": -4.2, "upper_mark_eV": -1.1}, "Sb 5s": {"electrons_per_atom": 1.4, "centre_eV": -9.84, "lower_mark_eV": -10.2, "upper_mark_eV": -6.4}, "Sb 5p": {"electrons_per_atom": 3.3, "centre_eV": -3.15, "lower_mark_eV": -4.8, "upper_mark_eV": -0.9}}, "states_at_the_fermi_level_per_eV_per_atom": 0.23, "mean_states_per_eV_per_atom_in_ranges_from_the_fermi_level": {"−1.5 to 0 eV": 1.22, "−0.3 to 0 eV": 0.11, "0 to 0.3 eV": 2.19, "0 to 1.5 eV": 1.81}, "shares_at_the_fermi_level_percent": {"U 5f": 87, "U 6d": 6, "Rh 4d": 4, "Sb 5p": 2, "the rest": 1}, "states_at_the_fermi_level_per_eV_per_atom_of_its_element": {"U 6d": 0.044, "U 5f": 0.61, "Rh 4d": 0.031, "Sb 5s": 0.0, "Sb 5p": 0.011}}, "structure": {"cell": {"a": 6.568}, "sites": [["U", "4a", 0, 0, 0], ["Rh", "4c", 0.25, 0.25, 0.25], ["Sb", "4b", 0.5, 0.5, 0.5]], "relaxed_in": "r²SCAN", "starting_structure": "a calculated one from the Materials Project"}, "ground_state": {"method": "r²SCAN", "program": "our DFT code", "energy_above_hull_meV_per_atom": 0, "magnetic_order": "antiferromagnetic"}, "notes_on_the_results": {"notes": ["Part of U 6d lies far down, among the s bands, which pull its lower mark down to −7.3 eV, so that isn't given as a value.", "Averaged over about 0.1 eV, the curve that gives the ranges' means has 1.755 at its own Fermi level, so the figures at the Fermi level depend much on how the states are smeared and sampled.", "Within 1.5 eV of the Fermi level the density of states, per eV and atom and averaged over about 0.1 eV, is highest (4.04) at +1.35 eV. Unaveraged, it is under 0.002, as in a gap or a very light band, from about +0.26 to +0.51 eV.", "The remaining notes are on the crystal's structure and ground state.", "The ground state's moments on uranium are the spins alone, without the orbital moments that spin–orbit coupling brings. The real moments on uranium, and their order, may be quite different, and in many such metals they vanish.", "In its magnetic order, a distortion strains the crystal by up to 0.6%, which is averaged out in the structure that is given.", "Spin–orbit coupling takes the ground state's density of states at the Fermi level from 0.23 to 0.00 per eV per atom."]}, "run_times": {"this_property": ["Our DFT code, r²SCAN single point with density of states (12 atoms, 6×6×6 k-mesh, 11×11×11 k-mesh for the density of states, spin-polarised): 77 s on 16 vCPUs (AMD EPYC)."]}}